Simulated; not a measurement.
{"title": "A matched pair for the selective deposition of Ru: Ru(tmm)(CO)₃, with Si(nPr)(OMe)₃ as the inhibitor, on Si₃N₄ and on SiO₂", "precursor": "Ru(tmm)(CO)₃ [tricarbonyl(trimethylenemethane)ruthenium]", "inhibitor": "Si(nPr)(OMe)₃ [trimethoxy(propyl)silane]", "co-reactant": "H₂ [hydrogen]", "series": ["Selective deposition: Ru(tmm)(CO)₃ [tricarbonyl(trimethylenemethane)ruthenium], after Si(nPr)(OMe)₃ [trimethoxy(propyl)silane], on two surfaces. The first is each member in turn, and the second is amorphous SiO₂ with 4.1 OH per nm²", "Selective deposition: Ru(tmm)(CO)₃ [tricarbonyl(trimethylenemethane)ruthenium], after each inhibitor, on two surfaces. The first is amorphous Si₃N₄ with 4.3 NH₂ and 4.3 NH per nm², and the second is amorphous SiO₂ with 4.1 OH per nm²"], "method": "Plane-wave PAW DFT, on periodic slabs. Learned potentials quenched any glass and proposed the poses and paths, and r²SCAN+rVV10 refined the lowest, so it gives the structures, bond lengths and charges. The other functionals' energies are single points on those structures, with hybrids only where the slab has a gap. A lower pose or path may exist, and only a few sorts of first reaction were searched. On a layer those were up to three sorts at what is left of the surface, and one attack on the inhibitor.", "known_errors": "Such calculations failed our test of whether they predict a measured selectivity. A kinetic rule, which we fixed beforehand, turned their energies into a call of growth on one surface, on the other, or with no selectivity. It was right for 22 of 50 published cases (44%), where always saying “no selectivity” is right for 25. Of the 25 selective cases it got 6 and had 3 backwards, and it called 9 of the other 25 selective. Where all the functionals agreed it was right for 19 of 38. On 24 further cases it got 11, as does that same guess. This tests the slabs, the energies and that rule together, and says nothing of any one energy's accuracy. The simpler comparisons of rates that are given here weren't tested themselves, and neither they nor the methods' agreement should be read as a forecast of whether or where a film grows. Each surface is one small, ideal patch, which is taken to stay as it is. A rate is that of the most reactive site that was found, however scarce, so a face with few such sites can seem as reactive as one with many. Steps, grain boundaries, dirt, later reactions, the precursor's decomposition in the gas and the growth of nuclei are left out, so a ratio of first steps' rates isn't a film's selectivity. This method's transition states missed our check against measurements: r²SCAN+rVV10 put 18 of 19, mostly of small molecules on silicon and metals, lower against the gas than experiments do, and was off by 0.38 eV on average (76% of their mean size, or 3.7 decades in a rate at 250 °C), and rev-vdW-DF2 by 0.30 eV (59%). A second check judged r²SCAN+rVV10's mean errors by pass marks that we fixed beforehand. Its measurements are mostly of small molecules, and its desorptions mostly of weakly bound ones, near 200 K. The 55 free-energy barriers to desorption from metals were 22% off, mostly too high, which passes, but is no better than guessing one value for all (rev-vdW-DF2 was 30% off, mostly too low, and misses). Without Au and Ag r²SCAN+rVV10's error is 32%, which would miss. The 31 on bare oxides and graphite were 18% off, which passes (rev-vdW-DF2 was 29% off, and misses). The 20 prefactors of desorption were 1.5 decades off, mostly too high, which only just passes, but is no better than guessing one value for all. The 16 free-energy barriers to a first reaction on metals were 26% off, mostly too low, which misses (rev-vdW-DF2 was 26% off, mostly too low, and misses). The 14 free-energy barriers to a layer's decomposition on metals were 51% off, mostly too high, which misses, and is no better than guessing one value for all (rev-vdW-DF2 was 50% off, and misses). The worst was four times too high, in a perfect layer that left its fragments no free site, and 3 more layers gave no value. The 10 chances that a precursor reacts at a collision were 4.2 decades off, too high in 8, which misses, and is no better than guessing one value for all (rev-vdW-DF2 was 4.0 decades off, too high in 8, and misses). About half of those references are our estimates from the dose that saturates a face, whereas the calculation is for its best site. The 12 chances that H₂ or CH₄ reacts at a collision with a metal were 1.6 decades off, too high in 12, which passes (rev-vdW-DF2 was 1.0 decades off, too high in 10, and passes). The 43 full layers' densities were 27% off, which misses. On metals the outcome was right for 42 of 43 molecules that react on heating, and 18 of 27 that leave whole, which misses. Another 5 of its slowest cases hadn't ended. No rate was checked for a precursor of Mo, Ru or Hf, on a native oxide, or for any precursor on a layer. The Si₃N₄ slab isn't in its lowest form. The values here count from the slab as it was prepared, unless they say otherwise. The SiO₂ slab isn't in its lowest form. The values here count from the slab as it was prepared, unless they say otherwise.", "definitions": "Energies are electronic ones, in eV, with no zero-point term. A binding energy, a top and a reaction energy count from the surface and the molecule apart, and are negative where they lie lower. A reaction's top is its highest saddle, or what stands in for one, and its products may lie higher still. Its barrier is that top above the whole molecule's bound state, as it's given. No barrier was searched between that state and the gas or a path's start, so the desorption barrier is taken as the binding's size. A reaction's values are those of the site where its path was followed, and its product may lie lower at another. A table of the fastest reaction's rates takes each method's own fastest at each temperature. But on a layer each reaction's way in from the gas was followed too, and gives the top where it's the harder step. A layer's loss counts from the intact layer, with any co-reactant apart. It's that of one of the better-held molecules, so a weaker one may go sooner, and the last ones later. A method that has no value for it is given r²SCAN+rVV10's in the fates. Those and the uptakes are a freshly dosed layer's, before any co-reactant. A star marks what is bound to the surface, and ·H a molecule or ligand that has taken up a hydrogen.", "rates": {"about": "Rates are by transition-state theory, from each named method's energies on r²SCAN+rVV10's structures, with a value for each temperature. The spread is the range of the methods' logarithms. rev-vdW-DF2 and optB88-vdW are close kin, so their agreement shows little. Gases are ideal, with their translation, rigid rotation, symmetry number and spin. Calculated vibrations are r²SCAN+rVV10's harmonic ones, of the whole molecule and of the surface's light atoms that it engages. A small imaginary one counts as real, and any under 50 cm⁻¹ is raised to that. Estimated vibrations come from a rule of ours, which turns a gas's rigid motions into soft vibrations and is fitted to calculated ones, so their prefactors are only typical ones. On 919 calculated states, most of them outside that fit, it misses the free energy's thermal part by 12% on average (about 13-fold in a rate at 280 °C), and by far more with bulky ligands, so it's shifted to match a like calculated state where there is one. For a bulky precursor that is bonded or reacting on an insulator's layer, that shift instead comes from fits of ours to how tightly its structure is held, made on about 4,000 calculated states. With each face left out in turn, they miss those states' thermal part by 5% on average (about threefold in a rate at 250 °C). They're less sure in the most crowded states, and at a top that is no saddle. Every site is taken to cover 0.2 nm², to match the calculated one, to ignore its neighbours and to trap each molecule that strikes it while it's empty. Desorption follows from that by detailed balance. “At once” marks a constant over kT/h, about 10¹³ s⁻¹, where this theory fails and no spread is given. A reaction's rate is how fast an unreacted site is converted for good, if that were its only reaction. A product can fall back until its by-product leaves, or until a further step uses it up, which is assumed to take a second. Only the time that a site spends unreacted is counted, so a rate can exceed that step's. A layer's group that leaves as a molecule counts as lost only once it's in the gas. The rate includes the wait for a molecule, so it can't exceed the collisions, and methods that all reach that limit may still differ on the barrier. Tunnelling, other conformers and a weakly bound molecule's free gliding are left out, so the spread isn't the whole error. These are single steps on an ideal face, and not rates of growth.", "celsius": [150, 250, 350], "pressures_Pa": {"precursor": 10, "inhibitor": 100, "co-reactant": 100}}, "surfaces": {"Si₃N₄": {"is": "amorphous Si₃N₄ with 4.3 NH₂ and 4.3 NH per nm²", "note": "This is one patch of 1.2 nm² of one glass, whose sites differ from each other and from other patches'. Its top has tetrahedra that share an edge, which may be unusually reactive.", "slab's_band_edges_from_the_vacuum_eV": {"r²SCAN+rVV10": {"highest_filled": -4.53, "lowest_empty": -0.76}, "HSE06-D3(BJ)": {"highest_filled": -5.15, "lowest_empty": -0.75}}}, "SiO₂": {"is": "amorphous SiO₂ with 4.1 OH per nm²", "note": "This is one patch of 1.5 nm² of one glass, whose sites differ from each other and from other patches'. It has strained small rings, and hollows about 5 Å deep.", "its_form_here": "These are the values of another form of the surface, 0.02 eV below the prepared one in r²SCAN+rVV10, to which it relaxed once a molecule was taken off.", "slab's_band_edges_from_the_vacuum_eV": {"r²SCAN+rVV10": {"highest_filled": -7.92, "lowest_empty": -1.73}, "HSE06-D3(BJ)": {"highest_filled": -8.86, "lowest_empty": -1.55}}}}, "precursor_on_the_clean_surfaces": {"Si₃N₄": {"cell": "1.16 nm², 105 atoms before the gas, 1×1 k-points and 540 eV", "whole_molecule": {"held_by": "no bond or hydrogen bond, going by distances", "shortest_distances_Å": {"its H to the face's N": 2.42}, "bader_charge_of_the_bound_molecule_e": -0.03, "binding_energy_eV": {"r²SCAN+rVV10": -0.68, "rev-vdW-DF2": -0.58, "optB88-vdW": -0.78, "HSE06-D3(BJ)": -0.76, "ωB97M-V": -0.72, "spread": "0.20 eV (29%)"}, "vibrations": "calculated", "desorption": {"log10_prefactor_per_second_at_250_C": 17.0, "log10_rate_constant_per_second": {"r²SCAN+rVV10": [10.3, 11.6, 12.4], "rev-vdW-DF2": [11.5, 12.6, "at once"], "optB88-vdW": [9.1, 10.6, 11.7], "HSE06-D3(BJ)": [9.3, 10.8, 11.8], "ωB97M-V": [9.8, 11.2, 12.1], "spread": [2.4, 2.0, null]}}}, "fastest_reaction_by_r²SCAN+rVV10_at_250_C": {"equation": "Ru(tmm)(CO)₃ → Ru(tmm)(CO)₂* + CO", "sort": "loss of its CO to the gas", "lengths_at_its_top_Å": {"Ru–C, parting": 2.59, "Ru–N, forming": 2.79}, "barrier_eV": {"r²SCAN+rVV10": 1.6, "rev-vdW-DF2": 1.56, "optB88-vdW": 1.49, "HSE06-D3(BJ)": 1.6, "ωB97M-V": 1.57, "spread": "0.11 eV (7%)"}, "top_eV": {"r²SCAN+rVV10": 0.92, "rev-vdW-DF2": 0.98, "optB88-vdW": 0.71, "HSE06-D3(BJ)": 0.84, "ωB97M-V": 0.85, "spread": "0.27 eV (29%)"}, "reaction_energy_with_the_by_product_in_the_gas_eV": {"r²SCAN+rVV10": 0.4, "rev-vdW-DF2": 0.5, "optB88-vdW": 0.27, "HSE06-D3(BJ)": 0.17, "ωB97M-V": 0.06, "spread": "0.44 eV (110%)"}, "desorption_barrier_of_the_by_product_eV": {"r²SCAN+rVV10": 0.23, "rev-vdW-DF2": 0.2, "optB88-vdW": 0.27, "HSE06-D3(BJ)": 0.23, "ωB97M-V": 0.22, "spread": "0.07 eV (30%)"}, "vibrations": "calculated", "log10_prefactor_per_second_at_250_C": 13.0}, "log10_rate_of_the_fastest_reaction_per_site_per_second": {"r²SCAN+rVV10": [-10.4, -9.6, -8.1], "rev-vdW-DF2": [-11.8, -10.3, -8.6], "optB88-vdW": [-8.9, -7.6, -6.4], "HSE06-D3(BJ)": [-9.7, -8.9, -7.5], "ωB97M-V": [-10.1, -9.0, -7.6], "spread": [2.9, 2.7, 2.2]}, "other_reactions": [{"equation": "N–H* + Ru(tmm)(CO)₃ → N–Ru(CO)₃(tmm·H)*", "doubts": ["Some of these results are doubtful; see the notes after them."], "r²SCAN+rVV10": {"reaction_energy_eV": -0.41}, "notes_on_the_results": {"doubts": ["At 250 °C its product mostly falls back.", "Its saddle is very loose, or another motion's.", "Its reaction energy is that of a lower form of the product, to which no way was calculated."]}}, {"equation": "Ru(tmm)(CO)₃ → RuC₇H₆O₃(NH₂)*, with what it took from the face in brackets", "r²SCAN+rVV10": {"reaction_energy_eV": -0.61}}]}, "SiO₂": {"cell": "1.45 nm², 101 atoms before the gas, 1×1 k-points and 540 eV", "whole_molecule": {"held_by": "1 hydrogen bond between its O and the face's H", "shortest_distances_Å": {"its O to the face's H": 2.04}, "bader_charge_of_the_bound_molecule_e": 0.04, "binding_energy_eV": {"r²SCAN+rVV10": -0.86, "rev-vdW-DF2": -0.73, "optB88-vdW": -1.06, "HSE06-D3(BJ)": -0.93, "ωB97M-V": -0.89, "spread": "0.33 eV (38%)"}, "vibrations": "calculated", "desorption": {"log10_prefactor_per_second_at_250_C": 17.6, "log10_rate_constant_per_second": {"r²SCAN+rVV10": [8.8, 10.5, 11.6], "rev-vdW-DF2": [10.3, 11.7, 12.7], "optB88-vdW": [6.3, 8.5, 9.9], "HSE06-D3(BJ)": [7.9, 9.8, 11.0], "ωB97M-V": [8.4, 10.2, 11.4], "spread": [4.0, 3.2, 2.8]}}}, "fastest_reaction_by_r²SCAN+rVV10_at_250_C": {"equation": "O–H* + Ru(tmm)(CO)₃ → O–Ru(CO)₃(tmm·H)*", "doubts": ["Some of these results are doubtful; see the notes after them."], "sort": "addition of the face's O–H to its tmm ligand and its Ru", "lengths_at_its_top_Å": {"O–H, parting": 1.51, "H–C, forming": 1.3, "Ru–O, forming": 3.41}, "bader_charge_of_the_gas's_atoms_at_its_end_e": 0.73, "barrier_eV": {"r²SCAN+rVV10": 1.03, "rev-vdW-DF2": 0.96, "optB88-vdW": 0.96, "HSE06-D3(BJ)": 1.05, "ωB97M-V": 1.02, "spread": "0.09 eV (9%)"}, "top_eV": {"r²SCAN+rVV10": 0.17, "rev-vdW-DF2": 0.24, "optB88-vdW": -0.1, "HSE06-D3(BJ)": 0.12, "ωB97M-V": 0.13, "spread": "0.34 eV (200%)"}, "reaction_energy_eV": {"r²SCAN+rVV10": -1.23, "rev-vdW-DF2": -1.05, "optB88-vdW": -1.39, "HSE06-D3(BJ)": -1.19, "ωB97M-V": -1.33, "spread": "0.34 eV (28%)"}, "vibrations": "calculated", "log10_prefactor_per_second_at_250_C": 12.0, "notes_on_the_results": {"doubts": ["By r²SCAN+rVV10 at 250 °C its product mostly falls back, so its rate rests on the assumed further step, and would be higher if that is quicker.", "Its reaction energy is that of a lower form of the product, to which no way was calculated."]}}, "log10_rate_of_the_fastest_reaction_per_site_per_second": {"r²SCAN+rVV10": [-3.4, -3.8, -5.5], "rev-vdW-DF2": [-4.3, -5.5, -6.9], "optB88-vdW": [-0.3, -2.2, -4.2], "HSE06-D3(BJ)": [-2.8, -4.1, -5.8], "ωB97M-V": [-3.0, -3.0, -4.6], "spread": [4.0, 3.3, 2.7]}, "other_reactions": [{"equation": "Ru(tmm)(CO)₃ → Ru(tmm)(CO)₂* + CO", "doubts": ["Some of these results are doubtful; see the notes after them."], "r²SCAN+rVV10": {"reaction_energy_with_the_by_product_in_the_gas_eV": 0.93}, "notes_on_the_results": {"doubts": ["Its saddle is very loose, or another motion's."]}}]}}, "inhibitor_on_the_clean_surfaces": {"Si₃N₄": {"cell": "1.16 nm², 105 atoms before the gas, 1×1 k-points and 540 eV", "whole_molecule": {"held_by": "3 hydrogen bonds between its O and the face's H", "shortest_distances_Å": {"its O to the face's H": 2.13}, "bader_charge_of_the_bound_molecule_e": -0.01, "binding_energy_eV": {"r²SCAN+rVV10": -0.92, "rev-vdW-DF2": -0.81, "optB88-vdW": -1.1, "HSE06-D3(BJ)": -0.98, "ωB97M-V": -1.02, "spread": "0.29 eV (32%)"}, "vibrations": "calculated", "desorption": {"log10_prefactor_per_second_at_250_C": 19.6, "log10_rate_constant_per_second": {"r²SCAN+rVV10": [10.0, 11.8, 13.1], "rev-vdW-DF2": [11.3, 12.9, "at once"], "optB88-vdW": [7.8, 10.1, 11.6], "HSE06-D3(BJ)": [9.3, 11.3, 12.6], "ωB97M-V": [8.8, 10.9, 12.3], "spread": [3.5, 2.8, null]}}}, "fastest_reaction_by_r²SCAN+rVV10_at_250_C": {"equation": "N–H* + Si(nPr)(OMe)₃ → N–Si(nPr)(OMe)₂* + MeOH", "sort": "exchange of its OMe with the face's N–H", "lengths_at_its_top_Å": {"N–H, parting": 1.06, "Si–O, parting": 2.54, "H–O, forming": 1.56, "Si–N, forming": 1.83}, "barrier_eV": {"r²SCAN+rVV10": 1.37, "rev-vdW-DF2": 1.28, "optB88-vdW": 1.34, "HSE06-D3(BJ)": 1.37, "ωB97M-V": 1.48, "spread": "0.20 eV (15%)"}, "top_eV": {"r²SCAN+rVV10": 0.45, "rev-vdW-DF2": 0.47, "optB88-vdW": 0.24, "HSE06-D3(BJ)": 0.4, "ωB97M-V": 0.47, "spread": "0.23 eV (51%)"}, "reaction_energy_with_the_by_product_in_the_gas_eV": {"r²SCAN+rVV10": -0.14, "rev-vdW-DF2": -0.08, "optB88-vdW": -0.25, "HSE06-D3(BJ)": -0.33, "ωB97M-V": -0.2, "spread": "0.25 eV (179%)"}, "desorption_barrier_of_the_by_product_eV": {"r²SCAN+rVV10": 0.53, "rev-vdW-DF2": 0.48, "optB88-vdW": 0.59, "HSE06-D3(BJ)": 0.5, "ωB97M-V": 0.55, "spread": "0.11 eV (21%)"}, "vibrations": "calculated", "log10_prefactor_per_second_at_250_C": 10.9}, "log10_rate_of_the_fastest_reaction_per_site_per_second": {"r²SCAN+rVV10": [-9.3, -8.2, -7.5], "rev-vdW-DF2": [-9.6, -8.5, -7.7], "optB88-vdW": [-6.8, -6.2, -5.8], "HSE06-D3(BJ)": [-8.7, -7.7, -7.0], "ωB97M-V": [-9.5, -8.4, -7.6], "spread": [2.8, 2.3, 1.9]}}, "SiO₂": {"cell": "1.45 nm², 101 atoms before the gas, 1×1 k-points and 540 eV", "whole_molecule": {"held_by": "2 hydrogen bonds between its O and the face's H", "shortest_distances_Å": {"its O to the face's H": 1.68}, "bader_charge_of_the_bound_molecule_e": 0.07, "binding_energy_eV": {"r²SCAN+rVV10": -1.42, "rev-vdW-DF2": -1.36, "optB88-vdW": -1.7, "HSE06-D3(BJ)": -1.54, "ωB97M-V": -1.47, "spread": "0.34 eV (24%)"}, "vibrations": "calculated", "desorption": {"log10_prefactor_per_second_at_250_C": 20.5, "log10_rate_constant_per_second": {"r²SCAN+rVV10": [4.8, 7.8, 9.9], "rev-vdW-DF2": [5.6, 8.5, 10.4], "optB88-vdW": [1.5, 5.2, 7.6], "HSE06-D3(BJ)": [3.4, 6.7, 8.9], "ωB97M-V": [4.3, 7.4, 9.5], "spread": [4.1, 3.3, 2.8]}}}, "fastest_reaction_by_r²SCAN+rVV10_at_250_C": {"equation": "O–H* + Si(nPr)(OMe)₃ → O–Si(nPr)(OMe)₂* + MeOH", "sort": "exchange of its OMe with the face's O–H", "lengths_at_its_top_Å": {"O–H, parting": 1.36, "Si–O, parting": 1.78, "H–O, forming": 1.08, "Si–O, forming": 2.09}, "barrier_eV": {"r²SCAN+rVV10": 1.37, "rev-vdW-DF2": 1.32, "optB88-vdW": 1.45, "HSE06-D3(BJ)": 1.47, "ωB97M-V": 1.46, "spread": "0.15 eV (11%)"}, "top_eV": {"r²SCAN+rVV10": -0.06, "rev-vdW-DF2": -0.04, "optB88-vdW": -0.26, "HSE06-D3(BJ)": -0.07, "ωB97M-V": -0.01, "spread": "0.25 eV"}, "reaction_energy_with_the_by_product_in_the_gas_eV": {"r²SCAN+rVV10": -0.9, "rev-vdW-DF2": -0.85, "optB88-vdW": -1.02, "HSE06-D3(BJ)": -1.0, "ωB97M-V": -0.91, "spread": "0.17 eV (19%)"}, "desorption_barrier_of_the_by_product_eV": {"r²SCAN+rVV10": 0.4, "rev-vdW-DF2": 0.32, "optB88-vdW": 0.43, "HSE06-D3(BJ)": 0.33, "ωB97M-V": 0.39, "spread": "0.11 eV (27%)"}, "vibrations": "calculated", "log10_prefactor_per_second_at_250_C": 12.0}, "log10_rate_of_the_fastest_reaction_per_site_per_second": {"r²SCAN+rVV10": [-3.7, -3.2, -3.2], "rev-vdW-DF2": [-3.4, -3.3, -3.3], "optB88-vdW": [-4.5, -1.6, -1.6], "HSE06-D3(BJ)": [-4.8, -3.0, -3.1], "ωB97M-V": [-4.7, -3.6, -3.6], "spread": [1.4, 2.0, 2.0]}}}, "inhibitor_layers": {"Si₃N₄": {"no_layer": "No layer was built, since by r²SCAN+rVV10 the whole molecule leaves within a second even at 100 °C, and no reaction that was found would leave a lasting product within an hour at 1 kPa and up to 400 °C."}, "SiO₂": {"form": "a layer of SiC₅H₁₃O₂ from Si(nPr)(OMe)₃, held by Si–O bonds, in place of some of the face's H (Si(nPr)(OMe)₃ + H* → SiC₅H₁₃O₂* + CH₄O)", "molecules_in_the_cell": 4, "molecules_per_nm2": 2.8, "height_Å": 4.7, "bonds_to_the_face": {"Si–O": {"for_each_molecule": 1.0, "mean_Å": 1.64}}, "hydrogen_bonds": {"the face's O–H to its O": {"for_each_molecule": 0.2, "mean_Å": 1.66}}, "share_of_the_face_hidden_from_above": 0.97, "widest_opening_from_above_Å": 0.7, "widest_opening_with_one_missing_Å": 4.2, "face's_protons_left_in_the_cell": {"O–H": 2}, "energy_of_adding_the_first_eV": {"r²SCAN+rVV10": -0.97, "rev-vdW-DF2": -0.94, "optB88-vdW": -1.12, "HSE06-D3(BJ)": -1.1, "ωB97M-V": -1.0, "spread": "0.18 eV (19%)"}, "loss_by_heat": {"equation": "C₅H₁₃O₂Si* + H* → C₃H₈ + C₂H₆O₂Si*", "doubts": ["The step C₅H₁₃O₂Si* + H* → C₃H₈ + C₂H₆O₂Si* uses up a cell's 2 remaining acidic H, so by itself it can take at most 2 of its 4 molecules, and only thins the layer.", "Some of these results are doubtful; see the notes after them."], "top_eV": {"r²SCAN+rVV10": 2.6, "rev-vdW-DF2": 2.54, "optB88-vdW": 2.65, "HSE06-D3(BJ)": 2.67, "ωB97M-V": 2.79, "spread": "0.25 eV (10%)"}, "reaction_energy_with_the_by_product_in_the_gas_eV": {"r²SCAN+rVV10": -0.63, "rev-vdW-DF2": -0.66, "optB88-vdW": -0.49, "HSE06-D3(BJ)": -0.66, "ωB97M-V": -0.55, "spread": "0.17 eV (27%)"}, "vibrations": "calculated", "log10_rate_per_molecule_per_second": {"r²SCAN+rVV10": [-17.2, -11.5, -7.6], "rev-vdW-DF2": [-16.5, -10.9, -7.1], "optB88-vdW": [-17.7, -11.9, -8.0], "HSE06-D3(BJ)": [-17.9, -12.1, -8.1], "ωB97M-V": [-19.4, -13.3, -9.1], "spread": [2.9, 2.4, 2.0]}, "notes_on_the_results": {"doubts": ["A stretch of its way has no located saddle, and a higher one may lie there.", "The step C₅H₁₃O₃Si* + H* → C₅H₁₄O₃Si uses up a cell's 2 remaining acidic H, so by itself it can take at most 2 of its 4 molecules, and only thins the layer.", "The layer is crowded, in that its weakest molecule gains 0.3 eV less than a lone one in r²SCAN+rVV10. Any one molecule's loss can relieve that, so a fast loss may only thin the layer."]}}, "loss_by_H₂": {"equation": "C₅H₁₃O₂Si* + H₂ → C₅H₁₄O₂Si + H*", "doubts": ["Some of these results are doubtful; see the notes after them."], "top_eV": {"r²SCAN+rVV10": 2.55, "rev-vdW-DF2": 2.5, "optB88-vdW": 2.57, "HSE06-D3(BJ)": 2.55, "ωB97M-V": 2.64, "spread": "0.14 eV (5%)"}, "reaction_energy_with_the_by_product_in_the_gas_eV": {"r²SCAN+rVV10": 2.1, "rev-vdW-DF2": 1.87, "optB88-vdW": 2.33, "HSE06-D3(BJ)": 1.99, "ωB97M-V": 2.19, "spread": "0.46 eV (22%)"}, "vibrations": "calculated", "log10_rate_per_molecule_per_second": {"r²SCAN+rVV10": [-28.0, -22.1, -18.1], "rev-vdW-DF2": [-27.4, -21.6, -17.6], "optB88-vdW": [-28.2, -22.2, -18.2], "HSE06-D3(BJ)": [-28.0, -22.1, -18.0], "ωB97M-V": [-29.0, -22.9, -18.7], "spread": [1.6, 1.3, 1.1]}, "notes_on_the_results": {"doubts": ["This is of H₂'s binding. No bound state of the whole molecule was found.", "The layer is crowded, in that its weakest molecule gains 0.3 eV less than a lone one in r²SCAN+rVV10. Any one molecule's loss can relieve that, so a fast loss may only thin the layer."]}}, "notes_on_the_results": {"doubts": ["By r²SCAN+rVV10 this form wouldn't be taken up in 100 s at 100 Pa and then stay for a second, between 100 and 300 °C, so the layer may not form."]}}}, "precursor_on_a_full_layer": {"SiO₂": {"note": "These take the layer as given, though r²SCAN+rVV10 doesn't show it to stay at 150 or 250 or 350 °C.", "cell": "1.45 nm², with 181 atoms in the slab and its layer, 1×1 k-points and a cutoff of 540 eV", "whole_molecule": {"held_by": "no bond or hydrogen bond, going by distances", "shortest_distances_Å": {"its H to an inhibitor's O": 2.31}, "height_of_its_Ru_above_the_undisturbed_layer's_highest_heavy_atom_Å": 2.4, "bader_charge_of_the_bound_molecule_e": -0.01, "binding_energy_eV": {"r²SCAN+rVV10": -0.45, "rev-vdW-DF2": -0.4, "optB88-vdW": -0.62, "HSE06-D3(BJ)": -0.46, "ωB97M-V": -0.5, "spread": "0.22 eV (49%)"}, "vibrations": "estimated", "desorption": {"log10_rate_constant_per_second": {"r²SCAN+rVV10": ["at once", "at once", "at once"], "rev-vdW-DF2": ["at once", "at once", "at once"], "optB88-vdW": [11.5, 12.7, "at once"], "HSE06-D3(BJ)": ["at once", "at once", "at once"], "ωB97M-V": [12.9, "at once", "at once"]}}}, "fastest_reaction_by_r²SCAN+rVV10_at_250_C": {"equation": "[C₅H₁₃O₂Si]* + Ru(tmm)(CO)₃ → [C₅H₁₃O₂Si]Ru(tmm)(CO)₂* + CO, where the inhibitor's group is in square brackets", "doubts": ["Some of these results are doubtful; see the notes after them."], "sort": "an attack at a lone pair of the inhibitor's O", "lengths_at_its_top_Å": {"Ru–C, parting": 2.89, "Ru–O, forming": 2.84}, "barrier_eV": {"r²SCAN+rVV10": 1.73, "rev-vdW-DF2": 1.77, "optB88-vdW": 1.65, "HSE06-D3(BJ)": 1.81, "ωB97M-V": 1.56, "spread": "0.25 eV (14%)"}, "reaction_energy_with_the_by_product_in_the_gas_eV": {"r²SCAN+rVV10": 1.23, "rev-vdW-DF2": 1.31, "optB88-vdW": 1.04, "HSE06-D3(BJ)": 1.27, "ωB97M-V": 0.89, "spread": "0.42 eV (34%)"}, "desorption_barrier_of_the_by_product_eV": {"r²SCAN+rVV10": 0.12, "rev-vdW-DF2": 0.07, "optB88-vdW": 0.14, "HSE06-D3(BJ)": 0.09, "ωB97M-V": 0.12, "spread": "0.07 eV (58%)"}, "vibrations": "estimated", "log10_prefactor_per_second_at_250_C": 13.0, "notes_on_the_results": {"doubts": ["Its saddle wasn't followed down to the reactants and the products."]}}, "log10_rate_of_the_fastest_reaction_per_site_per_second": {"r²SCAN+rVV10": [-16.6, -13.6, -11.5], "rev-vdW-DF2": [-17.6, -14.4, -12.2], "optB88-vdW": [-13.6, -11.2, -9.5], "HSE06-D3(BJ)": [-17.5, -14.3, -12.1], "ωB97M-V": [-13.9, -11.4, -9.6], "spread": [4.0, 3.2, 2.7]}}}, "precursor_on_a_layer_with_one_molecule_missing": {"SiO₂": {"note": "These take the layer as given, though r²SCAN+rVV10 doesn't show it to stay at 150 or 250 or 350 °C.", "cell": "1.45 nm², with 161 atoms in the slab and its layer, 1×1 k-points and a cutoff of 540 eV", "whole_molecule": {"held_by": "no bond or hydrogen bond, going by distances", "shortest_distances_Å": {"its H to the face's O": 2.3}, "height_of_its_Ru_above_the_undisturbed_layer's_highest_heavy_atom_Å": -0.2, "bader_charge_of_the_bound_molecule_e": -0.01, "binding_energy_eV": {"r²SCAN+rVV10": -0.84, "rev-vdW-DF2": -0.77, "optB88-vdW": -1.09, "HSE06-D3(BJ)": -0.84, "ωB97M-V": -0.88, "spread": "0.32 eV (38%)"}, "vibrations": "estimated", "desorption": {"log10_prefactor_per_second_at_250_C": 17.6, "log10_rate_constant_per_second": {"r²SCAN+rVV10": [8.9, 10.6, 11.7], "rev-vdW-DF2": [9.7, 11.2, 12.2], "optB88-vdW": [6.0, 8.2, 9.7], "HSE06-D3(BJ)": [8.8, 10.5, 11.6], "ωB97M-V": [8.4, 10.2, 11.4], "spread": [3.7, 3.0, 2.5]}}}, "log10_rate_of_the_fastest_reaction_per_site_per_second": {"r²SCAN+rVV10": [-11.2, -11.5, -9.8], "rev-vdW-DF2": [-13.8, -13.3, -11.3], "optB88-vdW": [-8.3, -9.0, -7.7], "HSE06-D3(BJ)": [-12.9, -12.6, -10.7], "ωB97M-V": [-10.4, -9.3, -8.0], "spread": [5.5, 4.3, 3.6]}, "other_reactions": [{"equation": "O–H* + Ru(tmm)(CO)₃ → O–Ru(CO)₃(tmm·H)*", "doubts": ["Some of these results are doubtful; see the notes after them."], "r²SCAN+rVV10": {"reaction_energy_eV": -0.36}, "notes_on_the_results": {"doubts": ["At 250 °C its product mostly falls back.", "Its saddle wasn't followed down to the reactants and the products."]}}, {"equation": "[C₅H₁₃O₂Si]* + Ru(tmm)(CO)₃ → [C₅H₁₃O₂Si]Ru(tmm)(CO)₂* + CO, where the inhibitor's group is in square brackets", "doubts": ["Some of these results are doubtful; see the notes after them."], "r²SCAN+rVV10": {"reaction_energy_with_the_by_product_in_the_gas_eV": 1.01}, "notes_on_the_results": {"doubts": ["Its saddle wasn't followed down to the reactants and the products."]}}]}}, "comparison": {"about": "These are calculated steps on ideal slabs, and no forecast of whether or where a film grows, even where the methods agree. A rule that we built on such steps called 22 of 50 published cases of selective deposition rightly (44%), where always saying “no selectivity” gets 25. What follows comes from the same states as the rates above. The precursor's uptake is how often an empty site gains it for at least a second. Where the bound molecule stays that long, every collision is assumed to count, less any that a calculated saddle before that state turns back. Otherwise it's the collisions times the chance of its likeliest reaction that leaves its central atom there. It has a range where a product can fall back or carry that atom off, or where the whole molecule, if it ignored its neighbours, would fill most sites but leaves within a second, as the further step that uses that state up takes a second or no time. Where r²SCAN+rVV10 has a by-product leave within that second, its calculated exit is the further step, and gives no range. By our own criterion the inhibitor stays where a lone molecule takes the layer's form within 100 s at 100 Pa, and then can't return to the gas within a second. A form that loses an H to a metal, or an acidic one to a bare metallic nitride's N or a metal's adsorbed O (whose hop to the metal is assumed), stays instead unless it's over 0.2 eV uphill in free energy, with that H adsorbed or gone as H₂ at 0.1 Pa, and always where we lack the H's energy. The layer is then taken to be complete, unless heat removes one of its molecules, or takes one over the top of a scission on a metal (other than a β hydrogen's), within a second, which may only thin it, and the precursor then has no rate. Nor has it where a form that wouldn't last crosses such a top, or loses one of two fragments other than H, sooner than it returns to the gas. Otherwise, where no form stays the surface is taken to be clean, though a few molecules may still break there, and where only another form does, whose layer wasn't calculated, the precursor has no rate. A layer is full by our own cut-off on what a further molecule gains, and a missing molecule's site is as it was before the inhibitor came. Further bonds, cross-links and reactions of a molecule's leftover ligands are left out, and only a few sorts of loss were searched. A form that has given off a by-product is assumed not to return, though on a hydroxylated oxide it might, by taking a neighbouring OH's proton.", "the_inhibitor's_fate": {"Si₃N₄": {"r²SCAN+rVV10": ["reacts too slowly to stay", "reacts too slowly to stay", "reacts too slowly to stay"], "rev-vdW-DF2": ["reacts too slowly to stay", "reacts too slowly to stay", "reacts too slowly to stay"], "optB88-vdW": ["reacts too slowly to stay", "reacts too slowly to stay", "reacts too slowly to stay"], "HSE06-D3(BJ)": ["reacts too slowly to stay", "reacts too slowly to stay", "reacts too slowly to stay"], "ωB97M-V": ["reacts too slowly to stay", "reacts too slowly to stay", "reacts too slowly to stay"]}, "SiO₂": {"r²SCAN+rVV10": ["reacts too slowly to stay", "reacts too slowly to stay", "reacts too slowly to stay"], "rev-vdW-DF2": ["reacts too slowly to stay", "reacts too slowly to stay", "reacts too slowly to stay"], "optB88-vdW": ["reacts too slowly to stay", "stays", "stays"], "HSE06-D3(BJ)": ["reacts too slowly to stay", "reacts too slowly to stay", "reacts too slowly to stay"], "ωB97M-V": ["reacts too slowly to stay", "reacts too slowly to stay", "reacts too slowly to stay"]}}, "log10_of_the_precursor's_uptake_on_Si₃N₄_over_that_on_SiO₂": {"without the inhibitor": {"r²SCAN+rVV10": ["-7.0 to -2.2", "-5.8 to -0.8", "-5.3 to 1.5"], "rev-vdW-DF2": ["-7.5 to -1.5", "-6.5 to 0.7", "-5.2 to 2.9"], "optB88-vdW": ["-8.6 to -2.4", "-7.1 to -0.1", "-5.7 to 2.2"], "HSE06-D3(BJ)": ["-6.9 to -2.4", "-6.3 to -0.3", "-5.0 to 2.0"], "ωB97M-V": ["-7.1 to -4.7", "-5.9 to -3.3", "-5.0 to -0.7"], "spread": [3.2, 4.0, 3.6]}}, "at_250_C": {"the inhibitor": "By r²SCAN+rVV10, on Si₃N₄ the inhibitor reacts too slowly to stay, and on SiO₂ it reacts too slowly to stay. On SiO₂ the inhibitor would react in about 10^3.2 s, so a longer dose or a slightly lower barrier would leave some of it. By optB88-vdW, on SiO₂ it stays.", "without the inhibitor": "By r²SCAN+rVV10, on Si₃N₄ the precursor is taken up by reacting (Ru(tmm)(CO)₃ → Ru(tmm)(CO)₂* + CO), at about 10^-10 s⁻¹, or at about 10^-5 s⁻¹ if the product of another path (N–H* + Ru(tmm)(CO)₃ → N–Ru(CO)₃(tmm·H)*), which can fall back, is used up at once. On SiO₂ the precursor is taken up by reacting (O–H* + Ru(tmm)(CO)₃ → O–Ru(CO)₃(tmm·H)*), at about 10^-4 s⁻¹. Its calculated uptake is left undecided between the two by r²SCAN+rVV10, rev-vdW-DF2, optB88-vdW and HSE06-D3(BJ), but at least tenfold faster on SiO₂ by ωB97M-V."}}, "run_times": {"about": "Measured hours of all the calculations that this pair draws on, most of which other records share. A card is a GPU.", "programs": ["dft", "dft", "PET-MAD-S 1.6.0", "simple-dftd3 1.7"], "r²SCAN+rVV10": {"core_hours": 410.23}, "rev-vdW-DF2": {"core_hours": 19.21}, "optB88-vdW": {"core_hours": 18.83}, "HSE06-D3(BJ)": {"core_hours": 5.26, "card_hours": 0.34}, "ωB97M-V": {"core_hours": 19.79, "card_hours": 0.69}, "searches, and other runs": {"core_hours": 573.41, "card_hours": 0.27}}}